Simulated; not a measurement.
{"formula": "YAsSe", "space_group": "Pnma", "property": "Seebeck coefficient against doping and temperature", "of": {"carriers": "holes"}, "method": {"name": "Boltzmann equation at a constant relaxation time, on r²SCAN's bands with spin–orbit coupling", "program": "The DFT code and BoltzTraP2 26.3.1", "known_error": "In our tests on six undoped semimetals at 300 K, it had the wrong sign in four, and missed the measured coefficients by 9 to 177 μV/K. In later tests with the DFT code on ScAs and WSi₂, whose bands overlap by over 1 eV, it had the right signs, and missed their small coefficients by up to 7 μV/K. In our tests on 18 doped crystals with gaps under 1 eV in r²SCAN, it missed 76 measured coefficients by 24 μV/K in the median, and nine in ten by under 100."}, "notes": ["BoltzTraP2 interpolated the bands from 591 k-points that symmetry leaves distinct, and misses further points near the edges by about 6 meV.", "Each mass is that of one parabolic band with as many holes and the same conductivity or Seebeck coefficient. Those are of the holes alone, and count the undoped crystal's own among them.", "While one sign of carrier conducts, the coefficient depends on how the relaxation time changes with energy, and not on its length. The second set of values has scattering in proportion to the density of states, which in doped crystals missed measurements by more, nearly always falling short, and sometimes had the wrong sign.", "Doping only moves the Fermi level in the static crystal's bands, which is crude at 10²¹ per cm³. Phonon drag and polarons are left out, and whether the crystal can be so doped or so heated isn't calculated."], "caution": "Some of these results are doubtful; see the notes after them.", "values": {"net_doping_per_cm3": [1e+18, 1e+19, 1e+20, 1e+21], "seebeck_coefficient_microvolt_per_K": {"300 K": [-22, 144, 41, 46], "600 K": [-91, -30, 104, 80], "900 K": [-116, -102, 38, 105]}, "seebeck_coefficient_with_scattering_by_density_of_states_microvolt_per_K": {"300 K": [51, 142, -26, -37], "600 K": [13, 46, 28, -99], "900 K": [-34, -26, 16, -74]}, "seebeck_coefficient_by_axis_microvolt_per_K": {"a": {"300 K": [132, 171, 122, 58], "600 K": [189, 218, 219, 106], "900 K": [263, 269, 270, 146]}, "b": {"300 K": [-94, 135, 38, 41], "600 K": [-136, -80, 96, 73], "900 K": [-147, -137, -6, 97]}, "c": {"300 K": [154, 156, 35, 50], "600 K": [34, 80, 99, 81], "900 K": [-40, -21, 96, 103]}}, "conductivity_over_relaxation_time_1e18_per_ohm_m_s": {"300 K": [1.6, 3.4, 19, 51], "600 K": [7.4, 7.0, 14, 48], "900 K": [16, 16, 15, 44]}, "conductivity_over_relaxation_time_by_axis_1e18_per_ohm_m_s": {"a": {"300 K": [0.1, 0.31, 2.4, 23], "600 K": [0.45, 0.55, 2.4, 20], "900 K": [1.1, 1.1, 2.4, 17]}, "b": {"300 K": [3.3, 5.9, 36, 84], "600 K": [17, 15, 26, 80], "900 K": [38, 36, 29, 74]}, "c": {"300 K": [1.3, 4.1, 19, 47], "600 K": [5.0, 5.6, 15, 45], "900 K": [10, 10, 13, 41]}}, "undoped_seebeck_coefficient_microvolt_per_K": {"300 K": -82, "600 K": -97, "900 K": -117}, "undoped_seebeck_coefficient_with_scattering_by_density_of_states_microvolt_per_K": {"300 K": 2, "600 K": 8, "900 K": -35}, "undoped_seebeck_coefficient_by_axis_microvolt_per_K": {"a": {"300 K": 85, "600 K": 185, "900 K": 262}, "b": {"300 K": -149, "600 K": -141, "900 K": -148}, "c": {"300 K": 114, "600 K": 28, "900 K": -42}}, "undoped_conductivity_over_relaxation_time_1e18_per_ohm_m_s": {"300 K": 1.6, "600 K": 7.4, "900 K": 16}, "undoped_conductivity_over_relaxation_time_by_axis_1e18_per_ohm_m_s": {"a": {"300 K": 0.095, "600 K": 0.44, "900 K": 1.0}, "b": {"300 K": 3.6, "600 K": 17, "900 K": 38}, "c": {"300 K": 1.1, "600 K": 5.0, "900 K": 10}}, "undoped_carriers_of_each_sign_per_cm3": {"300 K": 2e+18, "600 K": 1.3e+19, "900 K": 4e+19}, "fermi_level_below_the_valence_band_top_eV": {"300 K": [-0.03, 0.01, 0.17, 0.32], "600 K": [-0.03, -0.01, 0.11, 0.3], "900 K": [-0.04, -0.03, 0.05, 0.27]}, "conductivity_mass_in_electron_masses": {"300 K": [0.085, 0.088, 0.15, 0.55], "600 K": [0.13, 0.13, 0.2, 0.59], "900 K": [0.25, 0.25, 0.3, 0.64]}, "seebeck_mass_in_electron_masses": {"300 K": [0.38, 0.36, 0.29, 1.6], "600 K": [0.38, 0.38, 0.48, 1.4], "900 K": [0.6, 0.61, 0.69, 1.3]}, "highest_power_factor_over_relaxation_time_1e10_W_per_m_K2_s": {"300 K": 11, "600 K": 31, "900 K": 49}, "doping_at_that_power_factor_per_cm3": {"300 K": 9e+20, "600 K": 9e+20, "900 K": 1e+21}, "seebeck_coefficient_at_that_power_factor_microvolt_per_K": {"300 K": 47, "600 K": 82, "900 K": 105}, "with_a_coefficient_of_at_least_100_microvolt_per_K": {"highest_power_factor_over_relaxation_time_1e10_W_per_m_K2_s": {"300 K": 7.9, "600 K": 20}, "doping_at_that_power_factor_per_cm3": {"300 K": 1e+19, "600 K": 2e+20}, "seebeck_coefficient_at_that_power_factor_microvolt_per_K": {"300 K": 129, "600 K": 100}}, "gap_of_these_bands_eV": 0.09}, "structure": {"cell": {"a": 17.545, "b": 3.896, "c": 3.943}, "sites": [["Y", "4c", 0.1398, 0.25, 0.2339], ["As", "4c", 0.0019, 0.25, 0.711], ["Se", "4c", 0.3126, 0.25, 0.2363]], "relaxed_in": "r²SCAN", "starting_structure": "a calculated one from the Materials Project"}, "ground_state": {"method": "r²SCAN", "program": "dft", "energy_above_hull_meV_per_atom": 0, "magnetic_order": "none"}, "notes_on_the_results": {"notes": ["The undoped crystal's own electrons and holes change the coefficient by 10 μV/K or more up to 10¹⁹ per cm³ at 300 K, up to 10²⁰ at 600 K and up to 10²⁰ at 900 K, and the second set's often at heavier doping and lower temperature too. Those values, of which some even have their sign reversed, hang on the gap, and on giving electrons and holes the same relaxation time. r²SCAN usually makes a gap too narrow. HSE06 gives these bands a gap of 0.10 eV.", "The bands have a gap of 0.09 eV, against a gap or overlap of under 0.05 eV without spin–orbit coupling. A narrow gap or an overlap can change much with the method, and these results with it.", "Within 0.3 eV of their top, the valence bands have maxima at a point near k = (0, 0.02, 0.47) (4 valleys), at a point near k = (0, 0.11, 0.1) (4 valleys, 0.21 eV lower), at a point near k = (0.29, 0.02, 0.2) (4 valleys, 0.24 eV lower) and at a point near k = (0.5, 0.21, 0) (2 valleys, 0.29 eV lower). Here k is in the reciprocal axes of the conventional cell. Valleys with a barrier of under 15 meV between them count as one.", "If the real crystal has a gap, even HSE06 may leave it too narrow or closed, since the structure was relaxed without one, which can move the bonds that set it.", "The undoped values hang on the gap, and the coefficient above all on the assumption that electrons and holes have the same relaxation time. At 300 and 600 K the two sets disagree even in its sign, so the bands alone don't settle it.", "The values without an axis are for grains of all orientations side by side. It can conduct under 5% as well along a as it does at best, so the coefficient there is of little use, and a few carriers of the other sign can set it.", "The highest power factor is sought among the dopings of 10¹⁷ to 10²¹ per cm³ that give the coefficient the carriers' own sign, and leave the Fermi level within 0.5 eV of the gap. At 900 K it is still rising at one of those limits. At 300 and 600 K its coefficient is under 100 μV/K in size, so the carriers' own conduction of heat would leave a poor thermoelectric.", "The remaining notes are on the crystal's structure and ground state.", "The ground state's bands, in r²SCAN, touch or overlap only slightly, and that functional can close a real gap."]}, "run_times": {"this_property": ["r²SCAN+SOC single point with band energies, 5 runs (12 atoms, 64 k-points): from 30 s (bands at 42 k-points) to 73 s (bands at 177 k-points) on 16 vCPUs (AMD EPYC), summing to 4.4 min.", "BoltzTraP2, band interpolation and Boltzmann transport (12 atoms, 12 bands, 591 irreducible k-points): 30 s on 4 vCPUs (AMD EPYC).", "BoltzTraP2, band interpolation and search for valleys (12 atoms, 12 bands, 591 irreducible k-points): 21 s on 4 vCPUs (AMD EPYC).", "Together these used 73 vCPU-minutes."]}}